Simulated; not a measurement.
{"formula": "AlV3O9", "space_group": "C2/c", "property": "point defect", "of": {"defect": "Al on V's site", "site": ["V", "4e", 0, 0.4858, 0.25]}, "method": {"name": "DD-RSH-CAM supercell at one k-point, with the atoms held where r²SCAN left them after a search in PBEsol, and corrected for its size", "program": "VASP 6.6.1, with our DFT code for the band gap and the permittivities, and pydefect 0.10.1 for the correction"}, "notes": ["The remaining notes are on the crystal's structure and ground state.", "In our tests on thirteen oxides of pentavalent V, the gap in r²SCAN was from 13% narrower than the measured one to 30% wider, and more often wider."], "caution": "Some of these results are doubtful; see the notes after them.", "structure": {"cell": {"a": 13.834, "b": 6.854, "c": 9.838, "beta": 125.85}, "sites": [["Al", "4c", 0.25, 0.25, 0], ["V", "4e", 0, 0.4858, 0.25], ["V", "8f", 0.1248, 0.1031, 0.1823], ["O", "4a", 0, 0, 0], ["O", "8f", 0.0734, 0.3337, 0.1939], ["O", "8f", 0.1033, 0.3762, 0.9076], ["O", "8f", 0.1693, 0.0355, 0.8476], ["O", "8f", 0.2333, 0.1294, 0.1586]], "relaxed_in": "r²SCAN", "starting_structure": "a calculated one from the Alexandria database"}, "values": {"stable_charges": null, "transition_levels": null}, "ground_state": {"method": "r²SCAN", "program": "our DFT code", "energy_above_hull_meV_per_atom": 7, "magnetic_order": "none"}, "notes_on_the_results": {"notes": ["Charges from +2 to −2 were calculated, in a supercell of 78 atoms whose images lie 9.8 Å apart. There, at one mean-value k-point, away from Γ, VASP relaxed 18 defect structures with PBEsol, and then, with r²SCAN, the best at each charge that the defect held. A relaxation stops, often at its first step in the second functional, once it is predicted to gain under 4 meV more in the first or 8 meV in the second, and that gain is counted. One that runs out of steps may have up to 50 meV left. The size correction (after Kumagai and Oba) uses a static permittivity of 8.2 to 9.3 by axis. Of two sites it is on the one that is lowest at a charge of −2, by 0.10 eV in PBEsol. Its other charges were started only there, and on another site its levels may differ.", "VASP then ran DD-RSH-CAM on five of the defect's structures and on the perfect cell, with the atoms held. Those are the states that were stable in r²SCAN or might become so, and the hybrid hasn't tested any other charge. The valence-band top is the perfect cell's highest level, moved by r²SCAN's step from its k-point to the true top, and the gap of 5.8 eV is DD-RSH-CAM's by our DFT code. DD-RSH-CAM's share of exact exchange falls from 100% at short range to 27% at long range, which is the inverse of the crystal's electronic permittivity, and is half way between at 0.4 Å. Where a band edge is made of d levels whose shell isn't full, DD-RSH-CAM's gap can be far too wide: by 1 to 3 eV in the monoxides from MnO to NiO (Liu et al., 2020, J. Phys.: Condens. Matter 32, 015502). In our tests it is 0.7 eV too wide in TiO₂, whose shell is empty, and in LiCoO₂, whose cobalt has no moment, it is 6.5 eV where HSE06 gives 4.2.", "Its levels in DD-RSH-CAM aren't settled, since not every run finished soundly.", "Counting from the valence-band top, the study from r²SCAN's energies, in HSE06's gap of 3.9 eV, has (+1/−1) at 1.32 eV; (−1/−2) at 2.70 eV. That puts (+1/−1) 2.58 eV and (−1/−2) 1.20 eV below HSE06's conduction-band bottom.", "These further numbers aren't settled. By DD-RSH-CAM's own states, at +1, 0, −1 and −2, (+1/0) lies 2.76 eV above the valence-band top, (0/−1) lies 2.83 eV below the conduction-band bottom and (−1/−2) lies 1.70 eV below the conduction-band bottom."], "on_the_method": {"known_error": "This sort of defect wasn't checked systematically, but donors' levels deeper than 0.1 eV were 0.4 eV from measured ones on average, and anion vacancies' 0.2 eV."}}, "run_times": {"this_property": ["Our DFT code, r²SCAN DFPT permittivity and Born charges with their ground state (26 atoms, 45 k-points, further k-points of its own for the field's response): 22 s on 16 vCPUs (AMD EPYC).", "Our DFT code, RPA@r²SCAN dielectric matrix at one q-point with its ground state (26 atoms, 3 k-points, 1,577 empty bands, 150 eV screening cutoff): 48 s on 16 vCPUs (AMD EPYC).", "Our DFT code, DD-RSH-CAM single point (26 atoms, 30 k-points): 3.1 min on 16 vCPUs (AMD EPYC).", "Our DFT code, DD-RSH-CAM's screened stand-in single point with band energies (26 atoms, 30 k-points, bands at 2 k-points): 3.5 min on 16 vCPUs (AMD EPYC).", "Our DFT code, r²SCAN single point (26 atoms, 30 k-points): 6 s on 4 vCPUs (AMD EPYC 9R45).", "Our DFT code, HSE06 single point with band energies (26 atoms, 30 k-points, bands at 2 k-points): 2.6 min on 16 vCPUs (AMD EPYC).", "Our DFT code, r²SCAN single point with band energies (26 atoms, 60 k-points, bands at 4 k-points): 9 s on 16 vCPUs (AMD EPYC).", "Our DFT code, r²SCAN DFPT Γ-point phonons, permittivity and Born charges with their ground state (26 atoms, 45 k-points, further k-points of its own for the field's response): 61 s on 16 vCPUs (AMD EPYC).", "pydefect, finite-size charge corrections, 21 runs: 2 to 3 s each on 4 vCPUs, summing to 47 s.", "Its runs, timed or not, include those on the perfect crystal, and the semilocal search for the defect's structures."]}}